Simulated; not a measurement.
{"material": "amorphous Be₂Y₂O₅ on monolayer WSe₂", "family": "amorphous insulators on monolayer channels", "design": {"channel": "WSe2", "host": "Be", "guest": "Y", "share": 0.5, "nitrogen": 0}, "what": "one periodic stack of amorphous Be₂Y₂O₅ and monolayer WSe₂, with two interfaces", "formula": "Be30W12Y30H8O79Se24", "method": "A stack is periodic, with one perfect trigonal prismatic sheet of 12 formula units between the two faces of a film of the insulator. The film was melted and quenched alone by the learned potential PET-MAD, with every mass set to 25 u, and four hydrogens on each face, which extra anions balance (two H₂O in an oxide). Restraints kept it within 21 Å, the anions apart, and each hydrogen on an anion near its face. That potential, with D3's dispersion, laid the sheet on the film and set the stack's height. Then r²SCAN+rVV10 relaxed its atoms for up to about eight steps at Γ, and r²SCAN at one other k-point lined up the sheet and the film's middle by the potentials at their atoms. The insulator's edges are medians over 6 cells of the glass alone, which PET-MAD quenched and r²SCAN relaxed. They are from PBE0 with 1/ε∞ of exact exchange, in one snapshot of PET-MAD's zero-point and 300 K vibrations. The sheet is cut from the 2H crystal, as r²SCAN+rVV10 relaxes that. Its edges are the free sheet's in HSE06, each moved as spin–orbit coupling moves r²SCAN's. The code is our DFT code, but for the crystal, the spin–orbit shifts and the glass's ε∞, which are VASP's.", "check_against_measurements": {"summary": "This method failed its check, against 20 barriers for holes by photoemission on MoS₂ and WS₂ of one or more layers. A change of insulator was 1.31 eV off (root mean square), where 0.5 was allowed and predicting no change gives 1.28. The values were 1.0 eV off, and the worst, one each of TiO₂ and ZnO, 2.5 eV. Three changes of channel on silica were 0.95 eV off, against 0.57. Six conduction edges by internal photoemission were from 0.4 eV too low to 1.4 eV too high. These figures are from before hydrogen was tethered to the anions in the melt. The channel's gap, which the barrier for electrons subtracts, is unchecked, as are the density, the permittivity and the bonds.", "properties": {}}, "caveats": ["The barriers rest on the dipoles of the film's faces, which the potential and the assumed amount of hydrogen set, and the standard errors leave that out. The potential feels no long-range field, and nothing keeps a film unpolarised. So a stack's barriers are for the film's middle, between faces whose own can differ by 2 eV. An insulator that is grown on a sheet may meet it quite differently, and its screening of the sheet's gap isn't included.", "A stack has a gap if r²SCAN gives it over 0.3 eV at its one k-point. The others are averaged in, and the mean is unsound if they are the majority.", "By our own rule, a cell is partly crystallised if its cations' strongest Bragg peak is over half a perfect crystal's. Glassy ones have 0.15 to 0.4 of it, and some lie between.", "The hybrid's gaps of these glasses can miss those of real films by about 2 eV either way. Silica's is 9.9 eV against a measured 8.9 (Afanas'ev and Stesmans, 2000).", "The quick quench leaves defects in some films, such as molecules of water, or silicon with under four anions."], "this_stack": {"electron_barrier_ev": 2.908, "hole_barrier_ev": 1.906, "r2scan_gap_at_one_k_point_ev": 2.262}, "mean_of_all_stacks": {"electron_barrier_ev": 2.853, "hole_barrier_ev": 1.963, "percent_with_a_gap": 100.0}, "partly_crystallised": false, "strongest_bragg_peak_of_the_cations": 0.156, "closest_pair_across_without_hydrogen": {"atoms": "Se–O", "angstrom": 3.13}, "hydrogens_on_no_anion": 0, "oxygens_with_two_or_more_hydrogens": 0, "quench_ps": 15.3, "structure_from_learned_potential": {"lattice_angstrom": [[11.424, 0.0, 0.0], [-5.712, 9.894, 0.0], [0.0, 0.0, 25.612]], "sites_fractional": [["W", 0.1662, 0.6598, 0.0726], ["Se", 0.8317, 0.3255, 0.0074], ["Se", 0.833, 0.3268, 0.1378], ["W", 0.3347, 0.9928, 0.0731], ["Se", 0.9993, 0.6584, 0.0073], ["Se", 0.9986, 0.6574, 0.1372], ["W", 0.1664, 0.1598, 0.0722], ["Se", 0.8331, 0.8257, 0.0072], ["Se", 0.8327, 0.8255, 0.1375], ["W", 0.333, 0.4928, 0.0721], ["Se", 0.9991, 0.1593, 0.0076], ["Se", 0.9975, 0.1599, 0.1356], ["W", 0.4995, 0.8267, 0.0726], ["Se", 0.166, 0.4933, 0.008], ["Se", 0.1663, 0.493, 0.1373], ["W", 0.4991, 0.3261, 0.0727], ["Se", 0.1668, 0.9918, 0.008], ["Se", 0.1656, 0.991, 0.1368], ["W", 0.6667, 0.6593, 0.0721], ["Se", 0.3327, 0.3258, 0.0072], ["Se", 0.3317, 0.3263, 0.1369], ["W", 0.8311, 0.9912, 0.0722], ["Se", 0.4998, 0.66, 0.0072], ["Se", 0.5004, 0.6594, 0.1364], ["W", 0.6657, 0.1595, 0.0731], ["Se", 0.3331, 0.8265, 0.0076], ["Se", 0.3328, 0.8256, 0.1382], ["W", 0.832, 0.4921, 0.0725], ["Se", 0.4995, 0.1594, 0.0079], ["Se", 0.4998, 0.1606, 0.1385], ["W", 0.9981, 0.8236, 0.0725], ["Se", 0.6655, 0.492, 0.0073], ["Se", 0.6658, 0.4929, 0.1377], ["W", 0.9986, 0.3273, 0.0723], ["Se", 0.6655, 0.9932, 0.0076], ["Se", 0.6661, 0.9925, 0.1379], ["O", 0.7476, 0.7971, 0.7141], ["Be", 0.8862, 0.854, 0.3457], ["Be", 0.6804, 0.6279, 0.3176], ["O", 0.0233, 0.5828, 0.5814], ["O", 0.2548, 0.5885, 0.5398], ["O", 0.2677, 0.1744, 0.4566], ["O", 0.5439, 0.8582, 0.6921], ["Y", 0.3367, 0.6902, 0.3186], ["Be", 0.87, 0.6648, 0.2906], ["Be", 0.8149, 0.9615, 0.5822], ["Y", 0.2113, 0.5241, 0.4339], ["O", 0.4545, 0.0631, 0.5952], ["Y", 0.5886, 0.7352, 0.4206], ["O", 0.3375, 0.2612, 0.6145], ["O", 0.3386, 0.6701, 0.6452], ["O", 0.3543, 0.0896, 0.299], ["Y", 0.3213, 0.4589, 0.6312], ["Be", 0.9972, 0.5036, 0.757], ["Y", 0.8457, 0.8667, 0.7924], ["O", 0.1697, 0.9321, 0.4195], ["O", 0.8802, 0.1231, 0.5061], ["O", 0.035, 0.4017, 0.4951], ["O", 0.1237, 0.5839, 0.2881], ["O", 0.6715, 0.9516, 0.5768], ["Be", 0.1959, 0.2567, 0.4607], ["Be", 0.9512, 0.2561, 0.4723], ["O", 0.2344, 0.831, 0.3048], ["O", 0.8777, 0.494, 0.7253], ["Be", 0.367, 0.9637, 0.3048], ["Y", 0.5435, 0.2945, 0.5759], ["O", 0.8992, 0.6763, 0.5055], ["Y", 0.9444, 0.959, 0.6689], ["O", 0.1337, 0.6654, 0.4386], ["O", 0.6818, 0.9577, 0.4324], ["Y", 0.879, 0.4322, 0.3593], ["O", 0.9633, 0.6517, 0.3411], ["Y", 0.9012, 0.0045, 0.446], ["Be", 0.019, 0.1024, 0.3309], ["O", 0.8271, 0.252, 0.5939], ["Y", 0.5372, 0.328, 0.297], ["Be", 0.6401, 0.6431, 0.7118], ["O", 0.1269, 0.1299, 0.239], ["O", 0.6423, 0.1397, 0.7305], ["O", 0.4251, 0.6289, 0.2526], ["O", 0.1867, 0.3955, 0.2644], ["O", 0.6373, 0.2777, 0.6536], ["O", 0.0005, 0.734, 0.2527], ["Be", 0.3607, 0.9413, 0.5545], ["O", 0.4999, 0.9433, 0.3045], ["Be", 0.2969, 0.7823, 0.648], ["O", 0.9058, 0.7215, 0.7677], ["O", 0.3018, 0.8723, 0.6941], ["O", 0.9731, 0.3036, 0.6743], ["Y", 0.3026, 0.0608, 0.6588], ["Y", 0.8741, 0.4625, 0.5142], ["O", 0.801, 0.4769, 0.4295], ["O", 0.0206, 0.3779, 0.7665], ["Y", 0.6695, 0.0728, 0.5048], ["Be", 0.1213, 0.0781, 0.7674], ["Be", 0.1661, 0.3792, 0.3285], ["O", 0.6581, 0.5295, 0.7351], ["O", 0.6975, 0.9461, 0.78], ["Be", 0.3417, 0.47, 0.2565], ["O", 0.42, 0.5189, 0.4383], ["O", 0.947, 0.0938, 0.6051], ["O", 0.2657, 0.195, 0.7851], ["O", 0.4195, 0.4996, 0.8172], ["O", 0.337, 0.9924, 0.7933], ["Be", 0.9622, 0.2464, 0.614], ["O", 0.5626, 0.606, 0.3507], ["Y", 0.8468, 0.1618, 0.749], ["O", 0.8373, 0.8136, 0.403], ["Y", 0.4778, 0.9344, 0.76], ["O", 0.5003, 0.0854, 0.4167], ["Y", 0.1349, 0.8268, 0.7651], ["Be", 0.5875, 0.2301, 0.709], ["O", 0.4478, 0.2071, 0.7268], ["O", 0.3811, 0.3604, 0.2607], ["Y", 0.9748, 0.7219, 0.4237], ["O", 0.6216, 0.7402, 0.5022], ["O", 0.6571, 0.2615, 0.5089], ["O", 0.8364, 0.8338, 0.5922], ["O", 0.2987, 0.495, 0.355], ["O", 0.6824, 0.269, 0.3359], ["O", 0.0655, 0.9501, 0.8214], ["O", 0.035, 0.9734, 0.3321], ["O", 0.2528, 0.9532, 0.5155], ["Be", 0.4577, 0.7067, 0.6831], ["O", 0.4503, 0.9022, 0.5147], ["Y", 0.6542, 0.0816, 0.6383], ["Y", 0.0557, 0.8217, 0.5589], ["O", 0.1857, 0.472, 0.8803], ["O", 0.8951, 0.0981, 0.3558], ["Be", 0.0797, 0.6945, 0.2954], ["O", 0.9761, 0.0649, 0.7569], ["Be", 0.3495, 0.1249, 0.7745], ["Be", 0.2165, 0.2699, 0.2702], ["Y", 0.6686, 0.0866, 0.3722], ["Be", 0.6878, 0.8996, 0.7157], ["O", 0.1624, 0.2292, 0.3314], ["O", 0.505, 0.5797, 0.5881], ["Be", 0.1865, 0.0141, 0.4749], ["Y", 0.4778, 0.7449, 0.5583], ["O", 0.7449, 0.4788, 0.5817], ["O", 0.5251, 0.411, 0.5042], ["O", 0.1186, 0.9875, 0.6137], ["Y", 0.328, 0.8764, 0.4442], ["Y", 0.8607, 0.4288, 0.6415], ["Y", 0.7004, 0.638, 0.5496], ["Be", 0.088, 0.3628, 0.7139], ["O", 0.4052, 0.7374, 0.7985], ["Y", 0.2282, 0.5251, 0.8036], ["O", 0.8441, 0.2432, 0.4226], ["O", 0.2368, 0.4033, 0.7159], ["Y", 0.1383, 0.1591, 0.5642], ["O", 0.8053, 0.763, 0.3015], ["Y", 0.131, 0.9428, 0.2613], ["O", 0.3966, 0.748, 0.4], ["O", 0.2509, 0.3626, 0.5055], ["O", 0.4501, 0.3368, 0.3723], ["O", 0.7196, 0.5238, 0.294], ["Be", 0.8113, 0.5793, 0.7445], ["Be", 0.4103, 0.4375, 0.488], ["Y", 0.4211, 0.3942, 0.7473], ["Be", 0.176, 0.6458, 0.5708], ["Be", 0.1545, 0.4252, 0.5359], ["Y", 0.5808, 0.3145, 0.4383], ["O", 0.0451, 0.3816, 0.3608], ["Be", 0.4294, 0.4809, 0.376], ["O", 0.133, 0.9929, 0.7175], ["O", 0.1193, 0.3434, 0.5894], ["O", 0.4904, 0.5949, 0.6984], ["Be", 0.9646, 0.2405, 0.3876], ["Y", 0.2605, 0.1246, 0.3731], ["O", 0.0465, 0.9851, 0.5025], ["O", 0.7902, 0.0296, 0.6832], ["O", 0.0641, 0.2291, 0.4338], ["O", 0.1213, 0.6323, 0.7757], ["O", 0.2538, 0.8014, 0.5905], ["H", 0.5429, 0.9631, 0.2707], ["H", 0.1085, 0.5046, 0.2685], ["H", 0.0842, 0.143, 0.2088], ["H", 0.5207, 0.6658, 0.2484], ["H", 0.157, 0.4601, 0.9159], ["H", 0.4805, 0.727, 0.8088], ["H", 0.128, 0.0037, 0.8483], ["H", 0.3957, 0.4578, 0.8512]]}, "structure_after_r2scan": {"lattice_angstrom": [[11.424, 0.0, 0.0], [-5.712, 9.894, 0.0], [0.0, 0.0, 25.612]], "sites_fractional": [["W", 0.1342, 0.5876, 0.0699], ["Se", 0.8011, 0.2543, 0.0042], ["Se", 0.8014, 0.2543, 0.1348], ["W", 0.302, 0.9201, 0.07], ["Se", 0.9682, 0.5876, 0.0044], ["Se", 0.9675, 0.5865, 0.1355], ["W", 0.1354, 0.0884, 0.0691], ["Se", 0.8023, 0.7538, 0.004], ["Se", 0.8002, 0.7531, 0.1349], ["W", 0.301, 0.42, 0.0686], ["Se", 0.9675, 0.0873, 0.0041], ["Se", 0.9662, 0.0867, 0.1331], ["W", 0.4672, 0.7535, 0.0694], ["Se", 0.1341, 0.4213, 0.0044], ["Se", 0.1351, 0.4207, 0.1347], ["W", 0.4677, 0.2539, 0.069], ["Se", 0.1349, 0.9198, 0.005], ["Se", 0.1349, 0.9218, 0.1348], ["W", 0.6352, 0.5872, 0.0688], ["Se", 0.3012, 0.2536, 0.0033], ["Se", 0.3022, 0.255, 0.1339], ["W", 0.7998, 0.9189, 0.0691], ["Se", 0.4678, 0.5875, 0.0035], ["Se", 0.4683, 0.586, 0.1334], ["W", 0.6348, 0.0873, 0.0695], ["Se", 0.3005, 0.7536, 0.0043], ["Se", 0.3013, 0.7532, 0.1354], ["W", 0.8017, 0.4209, 0.0696], ["Se", 0.4676, 0.0863, 0.0043], ["Se", 0.4687, 0.0883, 0.1349], ["W", 0.9673, 0.7528, 0.0701], ["Se", 0.6351, 0.4203, 0.0039], ["Se", 0.6343, 0.4206, 0.1346], ["W", 0.9676, 0.2549, 0.0693], ["Se", 0.6338, 0.9202, 0.0041], ["Se", 0.634, 0.9198, 0.1347], ["O", 0.7557, 0.815, 0.7171], ["Be", 0.8949, 0.8744, 0.3468], ["Be", 0.6897, 0.649, 0.3171], ["O", 0.0305, 0.6004, 0.5827], ["O", 0.2624, 0.6059, 0.5419], ["O", 0.2725, 0.1908, 0.4576], ["O", 0.5517, 0.8752, 0.6956], ["Y", 0.3524, 0.71, 0.3179], ["Be", 0.8797, 0.6812, 0.2908], ["Be", 0.8207, 0.9742, 0.586], ["Y", 0.22, 0.5413, 0.4333], ["O", 0.4638, 0.0802, 0.5963], ["Y", 0.5984, 0.7565, 0.4217], ["O", 0.3447, 0.2784, 0.6151], ["O", 0.3488, 0.6904, 0.6461], ["O", 0.3639, 0.1081, 0.2983], ["Y", 0.327, 0.4762, 0.6308], ["Be", 0.0069, 0.5243, 0.7564], ["Y", 0.8558, 0.8869, 0.795], ["O", 0.1745, 0.947, 0.4217], ["O", 0.894, 0.1465, 0.5067], ["O", 0.0434, 0.4228, 0.4951], ["O", 0.1442, 0.607, 0.2852], ["O", 0.6791, 0.9661, 0.5799], ["Be", 0.2043, 0.276, 0.4612], ["Be", 0.9629, 0.2776, 0.4717], ["O", 0.2452, 0.8496, 0.3061], ["O", 0.888, 0.5167, 0.7251], ["Be", 0.3779, 0.9829, 0.3053], ["Y", 0.5505, 0.3101, 0.5765], ["O", 0.9075, 0.6944, 0.5062], ["Y", 0.9535, 0.9776, 0.6717], ["O", 0.1412, 0.6816, 0.4385], ["O", 0.6892, 0.9806, 0.4351], ["Y", 0.8874, 0.4468, 0.3614], ["O", 0.9726, 0.6648, 0.3408], ["Y", 0.9099, 0.0245, 0.4465], ["Be", 0.0334, 0.1199, 0.3332], ["O", 0.8296, 0.2641, 0.5939], ["Y", 0.5453, 0.347, 0.2978], ["Be", 0.6476, 0.6614, 0.7144], ["O", 0.1372, 0.1425, 0.2374], ["O", 0.6494, 0.1575, 0.7326], ["O", 0.4331, 0.6428, 0.2502], ["O", 0.1952, 0.407, 0.2637], ["O", 0.6447, 0.2945, 0.6551], ["O", 0.0102, 0.7477, 0.2523], ["Be", 0.3691, 0.9591, 0.5553], ["O", 0.5112, 0.9641, 0.3048], ["Be", 0.3061, 0.8018, 0.6494], ["O", 0.9162, 0.7422, 0.7695], ["O", 0.3106, 0.8913, 0.6958], ["O", 0.977, 0.3203, 0.6746], ["Y", 0.3105, 0.0794, 0.6595], ["Y", 0.8812, 0.481, 0.5144], ["O", 0.8076, 0.4956, 0.4305], ["O", 0.0286, 0.3979, 0.7666], ["Y", 0.6834, 0.0933, 0.5103], ["Be", 0.1302, 0.0967, 0.7699], ["Be", 0.1771, 0.3947, 0.3277], ["O", 0.667, 0.5484, 0.7377], ["O", 0.7077, 0.9656, 0.7827], ["Be", 0.3495, 0.4838, 0.2543], ["O", 0.4294, 0.5385, 0.439], ["O", 0.9522, 0.1086, 0.607], ["O", 0.2743, 0.2142, 0.7871], ["O", 0.4201, 0.5124, 0.8179], ["O", 0.3468, 0.0126, 0.7952], ["Be", 0.9665, 0.2612, 0.6142], ["O", 0.5718, 0.6292, 0.3506], ["Y", 0.8548, 0.1798, 0.751], ["O", 0.8437, 0.8322, 0.404], ["Y", 0.4874, 0.9522, 0.7633], ["O", 0.4909, 0.1035, 0.4115], ["Y", 0.1453, 0.847, 0.7665], ["Be", 0.5952, 0.2485, 0.7108], ["O", 0.4552, 0.2255, 0.7278], ["O", 0.3908, 0.3751, 0.2576], ["Y", 0.9813, 0.7387, 0.4238], ["O", 0.6318, 0.7596, 0.5033], ["O", 0.6639, 0.2773, 0.5082], ["O", 0.843, 0.8481, 0.5956], ["O", 0.3084, 0.5128, 0.3544], ["O", 0.6915, 0.2879, 0.3364], ["O", 0.0762, 0.9714, 0.8229], ["O", 0.0468, 0.9898, 0.3346], ["O", 0.2608, 0.9718, 0.5169], ["Be", 0.4666, 0.7246, 0.6844], ["O", 0.4595, 0.9215, 0.5154], ["Y", 0.6605, 0.0974, 0.6415], ["Y", 0.0634, 0.8397, 0.5599], ["O", 0.1745, 0.4839, 0.88], ["O", 0.9076, 0.1136, 0.3574], ["Be", 0.09, 0.7079, 0.295], ["O", 0.9855, 0.0848, 0.7589], ["Be", 0.3578, 0.1442, 0.7758], ["Be", 0.2271, 0.2832, 0.2695], ["Y", 0.6702, 0.105, 0.3743], ["Be", 0.696, 0.9169, 0.7187], ["O", 0.1769, 0.2454, 0.3314], ["O", 0.512, 0.5968, 0.5885], ["Be", 0.1922, 0.0305, 0.4762], ["Y", 0.4859, 0.7633, 0.559], ["O", 0.7515, 0.4938, 0.5816], ["O", 0.5316, 0.4278, 0.505], ["O", 0.1252, 0.0049, 0.6152], ["Y", 0.334, 0.8928, 0.4449], ["Y", 0.867, 0.4445, 0.6418], ["Y", 0.7086, 0.6558, 0.5513], ["Be", 0.0935, 0.3804, 0.7138], ["O", 0.4128, 0.7591, 0.8059], ["Y", 0.2362, 0.5445, 0.8034], ["O", 0.8545, 0.264, 0.4216], ["O", 0.242, 0.4188, 0.7152], ["Y", 0.142, 0.175, 0.5649], ["O", 0.8184, 0.7828, 0.3023], ["Y", 0.1381, 0.9562, 0.2638], ["O", 0.4062, 0.7675, 0.4001], ["O", 0.2587, 0.3817, 0.506], ["O", 0.4598, 0.3585, 0.3729], ["O", 0.726, 0.5434, 0.2932], ["Be", 0.821, 0.6002, 0.7457], ["Be", 0.418, 0.4568, 0.489], ["Y", 0.4274, 0.4107, 0.7471], ["Be", 0.1837, 0.6641, 0.5726], ["Be", 0.1607, 0.4434, 0.5364], ["Y", 0.5878, 0.335, 0.4393], ["O", 0.0542, 0.3978, 0.3586], ["Be", 0.4394, 0.5009, 0.3762], ["O", 0.1429, 0.0129, 0.7193], ["O", 0.1231, 0.3586, 0.5896], ["O", 0.4982, 0.6121, 0.6996], ["Be", 0.9741, 0.2581, 0.3867], ["Y", 0.2767, 0.1392, 0.3752], ["O", 0.0528, 0.0027, 0.5041], ["O", 0.7976, 0.0465, 0.6858], ["O", 0.0741, 0.2522, 0.4341], ["O", 0.1319, 0.6522, 0.7753], ["O", 0.2618, 0.82, 0.592], ["H", 0.557, 0.9893, 0.2715], ["H", 0.1197, 0.5202, 0.2697], ["H", 0.0818, 0.1545, 0.2121], ["H", 0.5281, 0.6775, 0.2449], ["H", 0.0902, 0.4534, 0.8977], ["H", 0.4868, 0.7474, 0.8173], ["H", 0.1399, 0.0272, 0.8491], ["H", 0.4004, 0.4667, 0.851]]}, "definitions": "The barrier for holes is the channel's valence edge less the insulator's, and that for electrons is the insulator's conduction edge less the channel's. By our own rule, the glass's valence edge passes over one filled level for every 20 anions, which in oxides usually puts it 0.2 to 0.7 eV under the highest, and with nitrogen can put it further. Its conduction edge passes over up to as many empty levels that are spread over fewer than ten atoms.", "run_times": ["r²SCAN and HSE06 on the channel in our DFT code, 2 runs (3 to 12 atoms): 24 to 45 s each on 16 vCPUs (AMD EPYC, Intel Xeon).", "melt, quench and vibrations of the glass with PET-MAD, 6 runs (117 atoms): 1,626 to 2,444 s each on 4 vCPUs (AMD EPYC).", "r²SCAN relaxation of the glass in our DFT code, 6 runs (117 atoms): 111 to 686 s each on 16 vCPUs (AMD EPYC, Intel Xeon).", "levels of the glass in our DFT code, once with HSE06 and twice with dielectric-dependent PBE0, 6 runs (117 atoms): 167 to 436 s each on 16 vCPUs (AMD EPYC, Intel Xeon).", "melt and quench of the film with PET-MAD, 16 runs (147 atoms): 973 to 2,232 s each on 4 vCPUs (AMD EPYC, Intel Xeon).", "relaxation of the sheet on the film with PET-MAD and D3, 16 runs (183 atoms): 476 to 751 s each on 4 vCPUs (AMD EPYC).", "r²SCAN+rVV10 relaxation of the stack in our DFT code, 16 runs (183 atoms): 81 to 248 s each on 16 vCPUs (AMD EPYC, Intel Xeon)."]}